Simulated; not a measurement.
{"formula": "ZrO2", "space_group": "P4_2/nmc", "property": "the electronic permittivity and Born charges in a chosen functional, on the same structure", "method": {"name": "the electrons' response, starting from the crystal as relaxed in r²SCAN", "program": "our DFT code", "settings": {"functional": "pbesol"}, "run_in": "PBEsol", "as_run": ["Our DFT code calculated the response to a field by perturbation theory in PBEsol, on the structure from r²SCAN."], "by_quantity": ["birefringence: PBEsol, on the structure from r²SCAN, of the electrons alone, at long wavelengths; in size", "electronic permittivity: PBEsol, on the structure from r²SCAN", "refractive index: PBEsol, on the structure from r²SCAN, of the electrons alone, at long wavelengths"], "in_general": "Perturbation theory in the chosen functional, with no U, gives the electrons' response to a uniform field, with local fields and exchange and correlation. The structure and magnetic order stay the ground state's, so a difference between functionals is the electrons' alone. Against about 20 crystals' measurements, the mean permittivity in PBEsol was typically 10% high, in r²SCAN 4% high and in HSE06 2% off, more at narrow gaps. Our DFT code, or in a repeat VASP, gives the permittivity and the Born charges, and our own scripts impose the crystal's symmetry and the charges' sum rule, and take square roots for the indices."}, "notes": ["Our DFT code calculated the response to a field by perturbation theory in PBEsol, on the structure from r²SCAN."], "structure": {"origin_choice": 2, "cell": {"a": 3.601, "c": 5.228}, "sites": [["Zr", "2a", 0.75, 0.25, 0.75], ["O", "4d", 0.25, 0.25, 0.0532]], "relaxed_in": "r²SCAN", "starting_structure": "a calculated one from the Materials Project"}, "values": {"electronic_permittivity_in_PBEsol": 5.56, "refractive_index_in_PBEsol": 2.359, "birefringence_in_PBEsol": 0.146}, "notes_on_the_results": {"notes": ["Electronic permittivity ε∞, with the ions held: 5.79 in the plane of a and b and 5.11 along c, with a mean of 5.56. Well below the gap and above the vibrations, the mean gives a refractive index of 2.359, and the birefringence is 0.146, with the lower index for a field along c.", "Born charges in e, as means over directions: Zr +5.47 (principal values +4.87, +5.77 and +5.77), O −2.74 (principal values −3.71, −2.43 and −2.06)."]}, "run_times": {"this_calculation": ["Our DFT code, PBEsol single point (6 atoms, 150 k-points): 1 s on 4 vCPUs (AMD EPYC).", "Our DFT code, PBEsol DFPT permittivity and Born charges with their ground state (6 atoms, 150 k-points, 600-point k-mesh for the field's response in a reduced basis): 16 s on 4 vCPUs (AMD EPYC).", "Together these used 68 vCPU-seconds."]}}